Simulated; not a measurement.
{"formula": "CoPdO2", "space_group": "R-3m", "property": "the elastic constants, and the bulk, shear and Young's moduli", "method": {"name": "small strains, starting from the crystal as relaxed in r²SCAN", "program": "VASP 6.6.1", "run_in": "r²SCAN", "as_run": ["VASP strained the relaxed crystal, in r²SCAN."], "in_general": "The cell is strained slightly along each independent direction, its atoms are relaxed, and the elastic constants are read from the stresses, in the ground state's own method and magnetic order. The moduli are Hill's means for a dense polycrystal at 0 K. They say how a perfect crystal gives at first, and nothing of when it yields or breaks. Our DFT code, VASP or ABINIT gives the forces and stresses, and our own scripts fit the constants to them. Outside our DFT code they also relax the atoms, and they correct VASP's stress for its cutoff."}, "notes": ["VASP strained the relaxed crystal, in r²SCAN."], "values": {"bulk_modulus_in_GPa": 227, "shear_modulus_in_GPa": 96, "Young's_modulus_in_GPa": 253}, "structure": {"cell": {"a": 2.827, "c": 17.752}, "sites": [["Co", "3a", 0, 0, 0], ["Pd", "3b", 0, 0, 0.5], ["O", "6c", 0, 0, 0.3874]], "relaxed_in": "r²SCAN", "starting_structure": "a calculated one from the Materials Project"}, "notes_on_the_results": {"notes": ["Elastic constants in GPa (atoms relaxed under strains of about 2%, x along a and y in the plane of a and b): C₁₁ = 349, C₁₂ = 130, C₁₃ = 138, C₃₃ = 595, C₄₄ = 60.6, C₁₄ = −4.7.", "A polycrystal, by Hill's mean: bulk modulus 227 GPa, shear modulus 96.3 GPa, Young's modulus 253 GPa, Poisson's ratio 0.31."]}, "run_times": {"this_calculation": ["The learned potential PET-OMat, finite-difference Hessian to precondition DFT's relaxation, 4 runs (4 atoms): 11 s each on 4 vCPUs (AMD EPYC), summing to 44 s.", "VASP, r²SCAN relaxation in a fixed cell for the elastic constants, 4 runs (4 atoms, 26×26×26 k-mesh): from 81 min to 1.9 h (both of those: 3 steps) on 32 vCPUs, summing to 6.7 h.", "Together these used 215 vCPU-hours."]}}